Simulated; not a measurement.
{"formula": "GdBi", "space_group": "Fm-3m", "property": "band gap", "method": {"name": "HSE06, without phonons or spin–orbit coupling", "program": "dft", "known_error": "In our tests HSE06 closed several narrow gaps, of up to 0.3 eV, and an optical one of 0.75 eV. A zero can also be false where the real crystal has a lower symmetry."}, "notes": ["The run keeps the crystal's symmetry, so it could miss a gap that needs orbitals or charges to order."], "caution": "The crystal's structure or ground state is in some doubt; see the notes after the results.", "structure": {"cell": {"a": 6.345}, "sites": [["Gd", "4a", 0, 0, 0], ["Bi", "4b", 0.5, 0.5, 0.5]], "relaxed_in": "r²SCAN+rVV10", "starting_structure": "a calculated one from the Materials Project"}, "values": {"band_gap_eV": 0.0}, "ground_state": {"method": "r²SCAN+rVV10", "program": "dft", "energy_above_hull_meV_per_atom": 0, "band_gap_eV": 0.0, "band_gap_with_spin_orbit_eV": 0.0, "magnetic_order": "antiferromagnetic"}, "notes_on_the_results": {"notes": ["The remaining notes are on the crystal's structure and ground state.", "Spin–orbit coupling takes the ground state's density of states at the Fermi level from 0.12 to 0.17 per eV per atom.", "r²SCAN+rVV10 can choose the wrong magnetic order in a metal."]}, "run_times": {"this_property": ["HSE06 single point, 2 runs (4 atoms, 108 k-points, spin-polarised): 34 to 39 s each on 16 vCPUs (AMD EPYC).", "PBEsol+U single point, 2 runs (4 atoms, 25 k-points, spin-polarised): 4 to 5 s each on 4 vCPUs (AMD EPYC).", "PBEsol+U search for the lowest filling of the orbitals (4 atoms, 25 k-points, spin-polarised, light settings): 4 s on 4 vCPUs (AMD EPYC).", "Together these used 20 vCPU-minutes."]}}